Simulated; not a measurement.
{"formula": "Fe3CoNi2", "space_group": "Cmmm", "property": "Bader charges", "method": {"name": "r²SCAN, with Bader's analysis of the density", "program": "our DFT code", "known_error": "In our tests on over 100 crystals, our DFT code's and VASP's mean charges of an element differed by 0.01 e in the median, and by about 0.3 e at most, in perchlorates, where our DFT code's match a calculation with all the electrons."}, "notes": ["Sites are numbered by element in the order of the structure's list, and are given only where an element's atoms differ by 0.05 e or more.", "A Bader charge is not an oxidation state: in a salt it's usually smaller, and in an alloy it also counts how the atoms share the space.", "Our own script averages the atoms' charges, and gives any maximum of the density on a bond between two like atoms of a non-metal or metalloid to those atoms.", "Electrons between the atoms, as in an electride, count as an atom's unless the density has a maximum there.", "The remaining notes are on the crystal's structure and ground state.", "r²SCAN puts the magnetic metals Cr, Fe and Co too low in energy beside many of their compounds, so one that has been made can seem unstable, most of all where that element is among its competing phases.", "r²SCAN can give a metal moments that are too large, or that the real one lacks, and can choose the wrong order."], "values": {"mean_charges_e": {"Fe": 0.33, "Co": -0.24, "Ni": -0.37}, "charges_of_unlike_sites_e": {"Ni1": -0.41, "Ni2": -0.38, "Ni3": -0.35}, "mean_basin_volumes_Å3": {"Fe": 10.8, "Co": 11.6, "Ni": 12.1}}, "structure": {"cell": {"a": 3.74, "b": 11.223, "c": 6.499}, "sites": [["Fe", "4k", 0, 0, 0.2483], ["Fe", "8n", 0, 0.3323, 0.2433], ["Co", "4i", 0, 0.1636, 0], ["Ni", "2b", 0.5, 0, 0], ["Ni", "2c", 0.5, 0, 0.5], ["Ni", "4j", 0, 0.1676, 0.5]], "relaxed_in": "r²SCAN", "starting_structure": "a calculated one from the Alexandria database"}, "ground_state": {"method": "r²SCAN", "program": "our DFT code", "energy_above_hull_meV_per_atom": 78, "magnetic_order": "ferromagnetic"}, "run_times": {"this_property": ["Our DFT code, r²SCAN single point with Bader charges (12 atoms, 750 k-points, spin-polarised): 82 s on 16 vCPUs (Intel Xeon)."]}}